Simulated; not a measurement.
{"formula": "Sr3MoO6", "space_group": "P2_1/c", "property": "Seebeck coefficient against doping and temperature", "of": {"carriers": "electrons"}, "method": {"name": "Boltzmann equation at a constant relaxation time, on HSE06's bands with spin–orbit coupling, as our own script fitted them to its levels and r²SCAN's", "program": "The DFT code and BoltzTraP2 26.3.1", "known_error": "In our only tests with gaps over 1 eV in r²SCAN, on three oxides and TiCoSb, whose gaps reach 2.2 eV, it fell short of all 14 measured coefficients, typically by a third. Our checks add no k-points between the lines that a note describes, so a value can occasionally be off by several times what they show, above all where many bands cross near an edge, as in a supercell."}, "notes": ["Each mass is that of one parabolic band with as many electrons and the same conductivity or Seebeck coefficient.", "The values without an axis are for grains of all orientations side by side. In so low a symmetry the axes are the conductivity's principal ones, which are found anew at each doping and temperature.", "While one sign of carrier conducts, the coefficient depends on how the relaxation time changes with energy, and not on its length. The second set of values has scattering in proportion to the density of states, which in doped crystals missed measurements by more, nearly always falling short, and sometimes had the wrong sign.", "Doping only moves the Fermi level in the static crystal's bands, which is crude at 10²¹ per cm³. Phonon drag and polarons are left out, and whether the crystal can be so doped or so heated isn't calculated.", "The remaining notes are on the crystal's structure and ground state.", "The gap in r²SCAN is typically 20 to 30% too narrow, by our tests."], "values": {"net_doping_per_cm3": [1e+18, 1e+19, 1e+20, 1e+21], "seebeck_coefficient_microvolt_per_K": {"300 K": [-541, -347, -182, -77], "600 K": [-680, -483, -292, -132], "900 K": [-744, -546, -350, -168]}, "seebeck_coefficient_with_scattering_by_density_of_states_microvolt_per_K": {"300 K": [-455, -260, -87, -19], "600 K": [-568, -371, -183, -48], "900 K": [-643, -445, -251, -84]}, "seebeck_coefficient_by_axis_microvolt_per_K": {"best conducting": {"300 K": [-534, -340, -172, -71], "600 K": [-670, -472, -283, -127], "900 K": [-738, -540, -344, -165]}, "second": {"300 K": [-536, -341, -174, -80], "600 K": [-673, -476, -287, -137], "900 K": [-744, -546, -351, -172]}, "third": {"300 K": [-567, -373, -212, -80], "600 K": [-706, -508, -315, -132], "900 K": [-753, -555, -358, -166]}}, "conductivity_over_relaxation_time_1e18_per_ohm_m_s": {"300 K": [0.024, 0.24, 2.3, 18], "600 K": [0.02, 0.2, 1.9, 16], "900 K": [0.015, 0.15, 1.5, 13]}, "conductivity_over_relaxation_time_by_axis_1e18_per_ohm_m_s": {"best conducting": {"300 K": [0.031, 0.31, 2.9, 20], "600 K": [0.023, 0.23, 2.2, 17], "900 K": [0.017, 0.17, 1.7, 14]}, "second": {"300 K": [0.027, 0.27, 2.5, 19], "600 K": [0.021, 0.2, 2.0, 16], "900 K": [0.015, 0.15, 1.5, 13]}, "third": {"300 K": [0.015, 0.15, 1.5, 16], "600 K": [0.015, 0.15, 1.5, 13], "900 K": [0.012, 0.12, 1.2, 11]}}, "fermi_level_above_the_conduction_band_bottom_eV": {"300 K": [-0.09, -0.03, 0.05, 0.17], "600 K": [-0.26, -0.14, -0.02, 0.14], "900 K": [-0.47, -0.29, -0.1, 0.1]}, "conductivity_mass_in_electron_masses": {"300 K": [1.2, 1.2, 1.2, 1.5], "600 K": [1.4, 1.4, 1.5, 1.8], "900 K": [1.9, 1.9, 1.9, 2.2]}, "seebeck_mass_in_electron_masses": {"300 K": [1.4, 1.5, 1.8, 2.7], "600 K": [2.1, 2.1, 2.2, 2.5], "900 K": [2.3, 2.3, 2.4, 2.4]}, "highest_power_factor_over_relaxation_time_1e10_W_per_m_K2_s": {"300 K": 12, "600 K": 28, "900 K": 35}, "doping_at_that_power_factor_per_cm3": {"300 K": 6e+20, "600 K": 8e+20, "900 K": 9e+20}, "seebeck_coefficient_at_that_power_factor_microvolt_per_K": {"300 K": -99, "600 K": -149, "900 K": -176}, "with_a_coefficient_of_at_least_100_microvolt_per_K": {"highest_power_factor_over_relaxation_time_1e10_W_per_m_K2_s": {"300 K": 12}, "doping_at_that_power_factor_per_cm3": {"300 K": 6e+20}, "seebeck_coefficient_at_that_power_factor_microvolt_per_K": {"300 K": -101}}, "gap_of_these_bands_eV": 3.69}, "structure": {"cell": {"a": 5.809, "b": 6.07, "c": 10.154, "beta": 124.84}, "sites": [["Sr", "2a", 0, 0, 0], ["Sr", "4e", 0.2598, 0.0532, 0.7453], ["Mo", "2d", 0.5, 0, 0.5], ["O", "4e", 0.1805, 0.0465, 0.2828], ["O", "4e", 0.2752, 0.6727, 0.0449], ["O", "4e", 0.3989, 0.2369, 0.0646]], "relaxed_in": "r²SCAN", "starting_structure": "a calculated one from the Alexandria database"}, "ground_state": {"method": "r²SCAN", "program": "dft", "energy_above_hull_meV_per_atom": 13, "magnetic_order": "none"}, "notes_on_the_results": {"notes": ["The bands are r²SCAN's, corrected by a fit to HSE06's own levels at 38 k-points. Near the edges the fit misses a point that is left out of it by about 2 meV, on average.", "The bands have a gap of 3.69 eV, against a gap of 2.69 eV in r²SCAN with spin–orbit coupling.", "Within 0.3 eV of their bottom, the conduction bands have minima at Γ (one valley), at the zone-boundary point k = (0.5, 0.5, −0.5) (one valley, 0.07 eV higher), at the zone-boundary point k = (0.5, 0.5, −0.5) (one valley, 0.10 eV higher) and at Γ (one valley, 0.25 eV higher). Here k is in the reciprocal axes of the conventional cell. Valleys with a barrier of under 15 meV between them count as one. Where two bands cross, the interpolation can make the crossing look like a valley.", "The sums count the calculated bands' states within 1.2 eV of the band edges, with BoltzTraP2's limit on the Fermi function's argument (fd._FD_XMAX) set to 60. For the second set, our script finds the mean squared velocity at each energy in bins of 0.005 meV, on up to eight randomly shifted k-meshes.", "BoltzTraP2 interpolated the bands from 1,163 k-points that symmetry leaves distinct, and misses further points near the edges by about 1 meV. The crystal's lattice planes lie up to 8.3 Å apart, so each k-point near a band edge was put on a line of 16 across the zone, at right angles to those planes. As a check, the sums were repeated with lines of half as many, and with a Fourier series that is smoother from one line to the next, each time with other random shifts. That changes the given tables of Seebeck coefficients and conductivities by 1% or less, with a coefficient's size taken as at least 86 μV/K and at most 500.", "The highest power factor is sought among the dopings of 10¹⁷ to 10²¹ per cm³ that give the coefficient the carriers' own sign, and leave the Fermi level within 0.5 eV of the gap. At 300 K its coefficient is under 100 μV/K in size, so the carriers' own conduction of heat would leave a poor thermoelectric.", "The remaining notes are on the crystal's structure and ground state.", "The crystal lies 13 meV per atom above another structure of this formula, one built by analogy with a form of Sr₃WO₆, in space group P1."]}, "run_times": {"this_property": ["r²SCAN+SOC single point with band energies, 16 runs (20 atoms, 36 k-points): from 18 s (bands at 8 k-points) to 3.9 min (bands at 89 k-points) on 16 vCPUs, summing to 24 min.", "Gaussian-process model of a hybrid's correction to the bands, 3 runs: 2 to 3 s each on 4 vCPUs (Intel Xeon), summing to 8 s.", "HSE06+SOC single point with band energies, 3 runs (20 atoms, 18 k-points, light settings): from 2.0 min to 2.3 min (both of those: bands at 9 k-points) on 32 vCPUs (AMD EPYC), summing to 6.3 min.", "BoltzTraP2, band interpolation and Boltzmann transport, 3 runs (20 atoms, 23 bands): from 28 s (591 irreducible k-points) to 38 s (1,163 irreducible k-points) on 4 vCPUs (AMD EPYC), summing to 1.7 min.", "BoltzTraP2, band interpolation and search for valleys (20 atoms, 23 bands, 189 irreducible k-points): 2 s on 4 vCPUs (AMD EPYC).", "Together these used 10 vCPU-hours."]}}